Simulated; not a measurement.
{"formula": "RhPt5", "space_group": "P4/mmm", "property": "electric field gradients and quadrupole couplings", "method": {"name": "r²SCAN", "program": "dft", "known_error": "In our tests on 74 crystals, none a known magnet or with a U, 83 quadrupole couplings lay typically 10% from the measured ones, but small ones can be far off, and in four salts with nearly degenerate d orbitals Fe's Mössbauer splittings were mostly 1.6 to 3 times too large."}, "notes": ["Spin–orbit coupling is left out, which can move the gradients at and beside Pt. In our tests it moved some heavy elements' by next to nothing, and Bi's in Bi₂Se₃ by over half.", "The gradients are those of the magnetic state, whose order, uneven filling of the orbitals or slight distortion can give a site a gradient or an asymmetry that the structure's symmetry forbids.", "The remaining notes are on the crystal's structure and ground state.", "The magnetic orders were compared without spin–orbit coupling, which is strong on Rh, and can change which is lowest.", "r²SCAN can give a metal moments that are too large, or that the real one lacks, and can choose the wrong order."], "caution": "Some of these results are doubtful; see the notes after them.", "structure": {"cell": {"a": 2.765, "c": 11.838}, "sites": [["Rh", "1a", 0, 0, 0], ["Pt", "1d", 0.5, 0.5, 0.5], ["Pt", "2g", 0, 0, 0.331], ["Pt", "2h", 0.5, 0.5, 0.161]], "relaxed_in": "r²SCAN", "starting_structure": "a calculated one from the Alexandria database"}, "values": {"sites": null}, "ground_state": {"method": "r²SCAN", "program": "dft", "energy_above_hull_meV_per_atom": 3, "magnetic_order": "antiferromagnetic"}, "notes_on_the_results": {"notes": ["The gradients are for atoms at rest. Vzz is the tensor's principal value of largest size, in 10²¹ V/m², and η its asymmetry. A site's number counts its element's sites in the structure's order. None is given as a value, since a gradient at Pt didn't settle.", "The gradient at Pt1 didn't settle, since its Vzz of about −0.38 changes by 0.11 on a coarser mesh of k-points.", "At Pt2, Vzz = +0.41 along c and η = 0. A coarser mesh of k-points changes it by 19%.", "The gradient at Pt3 didn't settle, since its Vzz of about +0.40 changes by 0.33 on a coarser mesh of k-points.", "By Löwdin's projections, Pt2's d orbitals hold 8.95 electrons, and dxy + dx²−y² − (dxz + dyz)/2 − dz² is −0.01, with z along the axis of Vzz. These counts move charge from anions to cations, so they compare only between sites with like neighbours, and to about 0.03 electron. A positive imbalance makes Vzz more positive, but uneven p orbitals, which aren't counted, often outweigh it.", "Vzz at other sites: Rh −1.07.", "At another element's site that isn't called unsure, a coarser mesh of k-points may change the gradient by up to a quarter, or by 0.04 × 10²¹ V/m² where it is small."]}, "run_times": {"this_property": ["r²SCAN single point with electric field gradients, 2 runs (12 atoms, spin-polarised, 800 eV cutoff): 84 s (676 k-points) and 97 s (1,024 k-points) on 16 vCPUs (AMD EPYC).", "r²SCAN single point (12 atoms, 648 k-points, spin-polarised): 40 s on 16 vCPUs (AMD EPYC).", "Together these used 59 vCPU-minutes."]}}